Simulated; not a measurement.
{"formula": "K4CePu3O12", "space_group": "C2/m", "property": "Bader charges", "method": {"name": "r²SCAN+U (U = 1 eV on Ce and 1 eV on Pu), with Bader's analysis of the density", "program": "our DFT code", "known_error": "In our tests on over 100 crystals, our DFT code's and VASP's mean charges of an element differed by 0.01 e in the median, and by about 0.3 e at most, in perchlorates, where our DFT code's match a calculation with all the electrons."}, "notes": ["Sites are numbered by element in the order of the structure's list, and are given only where an element's atoms differ by 0.05 e or more.", "A Bader charge is not an oxidation state: in a salt it's usually smaller, and in an alloy it also counts how the atoms share the space.", "Our own script averages the atoms' charges, and gives any maximum of the density on a bond between two like atoms of a non-metal or metalloid to those atoms.", "The values leave out spin–orbit coupling.", "The remaining notes are on the crystal's structure and ground state.", "In our tests on UO₂, CeO₂ and CeF₃, the gap in r²SCAN+U was about 1 to 3 eV too narrow (against the measured gaps in Chen and Kaltsoyannis, J. Phys. Chem. C 126, 11426, 2022; Lukens et al., Chemical Science, 2023; and Itoh et al., Journal of Luminescence, 2009).", "With spin–orbit coupling a gap in r²SCAN+U is usually too narrow, so it needn't be nearer the real one than the gap without.", "r²SCAN+U can choose the wrong magnetic order, or give one to a crystal that really has none.", "With a U, an order of the f orbitals can distort a crystal far more than it really does."], "caution": "The crystal's structure or ground state is in some doubt; see the notes after the results.", "structure": {"cell": {"a": 8.566, "b": 12.105, "c": 7.411, "beta": 125.16}, "sites": [["K", "2a", 0, 0, 0], ["K", "2b", 0, 0.5, 0], ["K", "4f", 0.25, 0.25, 0.5], ["Ce", "2c", 0, 0, 0.5], ["Pu", "2d", 0, 0.5, 0.5], ["Pu", "4e", 0.25, 0.25, 0], ["O", "4g", 0, 0.2474, 0], ["O", "4i", 0.266, 0, 0.4916], ["O", "8j", 0.1211, 0.377, 0.7469], ["O", "8j", 0.1307, 0.1279, 0.7555]], "relaxed_in": "r²SCAN+U (U = 1 eV on Ce and 1 eV on Pu)", "starting_structure": "a calculated one from the Alexandria database"}, "values": {"mean_charges_e": {"K": 0.85, "Ce": 2.4, "Pu": 2.65, "O": -1.15}, "charges_of_unlike_sites_e": {"Pu1": 2.7, "Pu2": 2.63, "O1": -1.17, "O2": -1.08, "O3": -1.14, "O4": -1.17}, "mean_basin_volumes_Å3": {"K": 18.3, "Ce": 15.6, "Pu": 14.3, "O": 15.2}}, "ground_state": {"method": "r²SCAN+U", "program": "our DFT code", "energy_above_hull_meV_per_atom": 47, "magnetic_order": "antiferromagnetic"}, "notes_on_the_results": {"notes": ["The remaining notes are on the crystal's structure and ground state.", "The crystal's relaxation began in space group Im-3m with 20 atoms in the primitive cell, and didn't keep that symmetry.", "The ground state's moments on plutonium are the spins alone, without the orbital moments that spin–orbit coupling brings. The real moments on plutonium, and their order, may be quite different, or they may vanish.", "The ground state's band edges weren't searched for again with spin–orbit coupling, so its gap with that may be too wide."]}, "run_times": {"this_property": ["Our DFT code, r²SCAN+U single point with Bader charges (40 atoms, 54 k-points, spin-polarised): 3.2 min on 16 vCPUs (Intel Xeon)."]}}